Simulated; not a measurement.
{"formula": "SrNiGe2", "space_group": "Cmcm", "property": "electron–phonon coupling and superconductivity", "method": {"name": "Harmonic phonons and their coupling to the electrons by linear response in r²SCAN, without spin–orbit coupling, and then the isotropic Eliashberg equations, with an assumed μ* of 0.13, the conventional value (arXiv:cond-mat/9604124), which we take at the phonons' root mean square energy", "program": "dft", "known_error": "In our tests on 39 superconductors it gave 0.3 to 5.5 times the measured transition temperature, and typically 1.3 times, on 20 its λ was typically 1.5 times the value inferred from experiment, and a few metals that hardly superconduct, or don't, got transitions of up to 12 K."}, "notes": ["The mesh of phonons stands for a supercell 13 Å wide. The electrons' smearing of 0.4 eV, with which the phonons were calculated, can hide a weak charge-density wave. For the sums over the Fermi surface, the phonons and their coupling were interpolated onto a much denser mesh.", "In our test, V and two compounds of Ni got three to five times their measured transitions, and other crystals that are rich in V, Cr or Ni may too.", "Our own script gets the gap at 0 K, which is Δ and not 2Δ, from the isotropic transition by Mitrović's fit, the coherence length from that gap, and the penetration depth from λ and the plasma energy, as means over directions for a crystal without defects."], "caution": "Some of these results are doubtful; see the notes after them.", "values": {"electron_phonon_coupling_lambda": 0.47, "lambda_by_the_element_that_moves": {"Sr": 0.12, "Ni": 0.1, "Ge": 0.25}, "three_lowest_branches_share_of_lambda_percent": 26, "most_strongly_coupled_share_of_the_zone_that_gives_half_of_lambda_percent": 47, "superconducting_temperature_K": 0.75, "superconducting_temperature_at_other_mu_star_K": {"0.10": 1.4, "0.16": 0.34}, "superconducting_temperature_anisotropic_K": 1.0, "superconducting_temperature_by_mcmillans_formula_K": 0.85, "superconducting_temperature_by_allen_and_dynes_formula_K": 0.87, "superconducting_gap_meV": 0.11, "gap_spread_percent": 89, "london_penetration_depth_nm": 53, "coherence_length_nm": 680, "sommerfeld_coefficient_with_phonon_enhancement_mJ_per_K2_per_mol_of_formula_units": 7.4, "states_of_both_spins_at_fermi_level_per_eV_per_atom": 0.54, "plasma_energy_eV": 4.5, "root_mean_square_fermi_speed_1e6_m_per_s": 0.54, "coupling_weighted_logarithmic_mean_phonon_energy_meV": 14, "coupling_weighted_root_mean_square_phonon_energy_meV": 17, "lambda_times_mean_square_phonon_energy_meV2": 130, "phonon_energy_below_which_half_of_lambda_lies_meV": 14, "highest_phonon_energy_meV": 30}, "structure": {"cell": {"a": 4.402, "b": 17.165, "c": 4.179}, "sites": [["Sr", "4c", 0, 0.1077, 0.25], ["Ni", "4c", 0, 0.3178, 0.25], ["Ge", "4c", 0, 0.4565, 0.25], ["Ge", "4c", 0, 0.7493, 0.25]], "relaxed_in": "r²SCAN", "starting_structure": "a calculated one from the Materials Project"}, "ground_state": {"method": "r²SCAN", "program": "dft", "energy_above_hull_meV_per_atom": 0, "magnetic_order": "none"}, "notes_on_the_results": {"notes": ["The density of states is averaged over much less than 0.1 eV, and a mean over that range differs from it.", "The anisotropic transition temperature is from equations that let the gap vary over the Fermi surface, and follow the density of states away from the Fermi level. At a quarter of that temperature, the middle 90% of the states at the Fermi level have gaps of 0.07 to 0.19 meV, a spread of 89% of their mean.", "With an eighth of the points on the mesh for the Fermi surface, λ comes out 3% lower, and the transition 0.1 K lower. The full mesh's density of states is within 3% of the converged one. The phonons' own mesh wasn't refined. The phonons were calculated directly at none of the wavevectors that would double the primitive cell, so an instability there could be missed."]}, "run_times": {"this_property": ["r²SCAN single point, 2 runs (8 atoms): 6 s (64 k-points) and 16 s (576 k-points) on 4 vCPUs (AMD EPYC).", "r²SCAN relaxation (8 atoms, 280 k-points, 2 steps): 8 s on 16 vCPUs (AMD EPYC).", "r²SCAN DFPT electron–phonon coupling with its ground state, Boltzmann resistivity and Eliashberg equations (8 atoms, 405 k-points, 15-point q-mesh, 7,680-point fine k- and q-mesh): 2.7 h on 60 vCPUs (Intel Xeon).", "Together these used 160 vCPU-hours."]}}